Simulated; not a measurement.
{"formula": "Ba2Pt6GaAs", "space_group": "R-3m", "property": "plasma frequency and Fermi velocity", "method": {"name": "r²SCAN", "program": "The DFT code and BoltzTraP2 26.3.1", "known_error": "In our tests on 28 metals, its plasma frequencies missed the measured ones by 13% in the median and were mostly too high, most of all in the magnets Fe and FeSn, at 1.7 and 2.6 times the measured."}, "notes": ["BoltzTraP2 interpolated the bands from 1834 irreducible k-points. The sums over the Fermi surface are at 300 K, without spin–orbit coupling. The plasma frequency is Drude's, unscreened. All electrons are taken to have one mean free path λ, which isn't calculated. Correlations that make electrons heavier are left out."], "values": {"plasma_frequency_eV": 2.28, "rms_fermi_velocity_1e5_m_per_s": 3.09, "resistivity_times_mean_free_path_1e-16_ohm_m2": 37.1, "lowest_plasma_frequency_eV": 1.21, "highest_plasma_frequency_eV": 2.65, "resistivity_times_mean_free_path_along_best_axis_1e-16_ohm_m2": 27.6, "resistivity_times_mean_free_path_along_worst_axis_1e-16_ohm_m2": 119}, "structure": {"cell": {"a": 6.691, "c": 16.932}, "sites": [["Ba", "6c", 0, 0, 0.2897], ["Pt", "18h", 0.1345, 0.8655, 0.1177], ["Ga", "3a", 0, 0, 0], ["As", "3b", 0, 0, 0.5]], "relaxed_in": "r²SCAN", "starting_structure": "a calculated one from the Alexandria database"}, "ground_state": {"method": "r²SCAN", "program": "dft", "energy_above_hull_meV_per_atom": 53, "magnetic_order": "none"}, "notes_on_the_results": {"notes": ["The plasma frequency is 2.65 eV in the ab plane and 1.21 along c, with a root mean square of 2.28. On their own k-mesh, these sums have 0.46 states per eV and atom at the Fermi level.", "The resistivity times λ is 27.6 × 10⁻¹⁶ Ω m² in the ab plane and 119 along c, with a harmonic mean of 37.1."]}, "run_times": {"this_property": ["r²SCAN single point with band energies (10 atoms, 6×6×6 k-mesh, bands at 44 k-points): 17 s on 4 vCPUs (AMD EPYC).", "r²SCAN single point with band energies, 9 runs (10 atoms, 6×6×6 k-mesh): from 11 s (bands at 111 k-points) to 31 s (bands at 917 k-points) on 16 vCPUs (AMD EPYC), summing to 3.5 min.", "BoltzTraP2, band interpolation and Boltzmann transport, 5 runs (10 atoms, 4 bands): from 3 s (44 irreducible k-points) to 22 s (1,834 irreducible k-points) on 4 vCPUs (AMD EPYC), summing to 38 s.", "Together these used 59 vCPU-minutes."]}}